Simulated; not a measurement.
{"formula": "LaAgSn", "space_group": "Pnma", "property": "orbital make-up of the electronic states", "method": {"name": "r²SCAN, with Löwdin's projections of the states", "program": "our DFT code", "known_error": "In our tests on 61 crystals, our DFT code and VASP agreed within 0.05 eV on a centre and 1 point on a share nine times in ten, but another choice of orbitals often changes a share by 10 to 60% of itself, and typically moves a centre by 0.1 eV, or by 0.3 for an early metal's d and 0.7 for a metal's p."}, "notes": ["Our DFT code projects the states on free atoms' orbitals, made orthogonal by Löwdin's method, and our own script averages over energy, so counts and shares are approximate.", "A shell's centre is the mean energy of the middle 80% of its filled states, over all its element's atoms, and its marks are the means around their 10% and 90% points. Its count includes its share of the bonds, so a formally empty shell has one too.", "Energies are from the Fermi level, and states are counted down to −12 eV, or −17 for La 5d, Sn 5s and Sn 5p. A shell may have gaps between its marks, so its centre is a mean and needn't be a level. Weight in a distant band can pull a mark far out, and the centre too.", "Densities of states are of both spins, and are converged to about 5%, except beside narrow peaks and in dips. Those at the Fermi level are averaged over about 0.1 eV, so beside a steep edge they take in its tail.", "The rest of the states lies in shells that aren't named, such as most elements' outer s, or in no orbital, as between the atoms. Most metals' empty p shells aren't projected on, so their neighbours' counts and shares take in part of that weight.", "The d shell of La is wide enough to take in part of the neighbours' states, so its weight in the filled states and at the Fermi level can be too high.", "The f shell of La is empty in the free atom, so its count is mixed in from other states, and its weight in the filled states and at the Fermi level depends much on the projection.", "These states are calculated without spin–orbit coupling, which would split Sn 5p."], "caution": "The crystal's structure or ground state is in some doubt; see the notes after the results.", "structure": {"cell": {"a": 7.946, "b": 4.827, "c": 8.308}, "sites": [["La", "4c", 0.0005, 0.25, 0.2177], ["Ag", "4c", 0.3088, 0.25, 0.9203], ["Sn", "4c", 0.2205, 0.25, 0.5911]], "relaxed_in": "r²SCAN", "starting_structure": "a calculated one from the Open Quantum Materials Database"}, "values": {"filled_shells": {"La 5d": {"electrons_per_atom": 2.1, "centre_eV": -2.23, "lower_mark_eV": -6.6, "upper_mark_eV": -0.5}, "La 4f": {"electrons_per_atom": 0.2, "centre_eV": -1.56, "lower_mark_eV": -5.1, "upper_mark_eV": -0.3}, "Ag 4d": {"electrons_per_atom": 9.7, "centre_eV": -5.15, "lower_mark_eV": -5.5, "upper_mark_eV": -4.5}, "Sn 5s": {"electrons_per_atom": 1.4, "centre_eV": -7.51, "lower_mark_eV": -8.2, "upper_mark_eV": -3.7}, "Sn 5p": {"electrons_per_atom": 3.2, "centre_eV": -2.02, "lower_mark_eV": -4.9, "upper_mark_eV": -0.7}}, "states_at_the_fermi_level_per_eV_per_atom": 0.27, "mean_states_per_eV_per_atom_in_ranges_from_the_fermi_level": {"−1.5 to 0 eV": 0.61, "−0.3 to 0 eV": 0.25, "0 to 0.3 eV": 0.4, "0 to 1.5 eV": 0.66}, "shares_at_the_fermi_level_percent": {"La 5d": 66, "Sn 5p": 17, "La 4f": 4, "Ag 4d": 4, "Sn 5s": 1, "the rest": 7}, "states_at_the_fermi_level_per_eV_per_atom_of_its_element": {"La 5d": 0.53, "La 4f": 0.036, "Ag 4d": 0.032, "Sn 5s": 0.005, "Sn 5p": 0.14}}, "ground_state": {"method": "r²SCAN", "program": "our DFT code", "energy_above_hull_meV_per_atom": 16, "magnetic_order": "none"}, "notes_on_the_results": {"notes": ["Within 1.5 eV of the Fermi level the density of states, per eV and atom and averaged over about 0.1 eV, is highest (1.84) at the upper end of that range. Within 1.5 eV of the Fermi level it is lowest (0.22) at −0.10 eV.", "The remaining notes are on the crystal's structure and ground state.", "The crystal lies 16 meV per atom above another structure of this formula, one built by analogy with a form of PrAgSn, in space group P6_3mc."]}, "run_times": {"this_property": ["Our DFT code, r²SCAN single point with density of states (12 atoms, 200 k-points, 1,008-point k-mesh for the density of states): 71 s on 16 vCPUs (Intel Xeon)."]}}